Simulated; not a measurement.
{"formula": "AgPu2S4", "space_group": "Fd-3m", "property": "plasma frequency and Fermi velocity", "method": {"name": "r²SCAN+rVV10", "program": "The DFT code and BoltzTraP2 26.3.1", "known_error": "In our tests on 28 metals, its plasma frequencies missed the measured ones by 13% in the median and were mostly too high, most of all in the magnets Fe and FeSn, at 1.7 and 2.6 times the measured."}, "notes": ["BoltzTraP2 interpolated the bands from 150 irreducible k-points. The sums over the Fermi surface are at 300 K, without spin–orbit coupling. The plasma frequency is Drude's, unscreened. All electrons are taken to have one mean free path λ, which isn't calculated. Correlations that make electrons heavier are left out.", "In reality an actinide's 5f bands are much changed by spin–orbit coupling and by correlation, which are left out, so these figures are only a rough guide wherever those bands reach the Fermi level.", "These are the figures of the magnetic order that is given, and can change much with that order.", "The remaining notes are on the crystal's structure and ground state.", "A partly filled 5f shell has several states in r²SCAN, and a calculation can end in one that is up to 0.1 eV per atom above the lowest, with another gap and another ranking of the magnetic orders.", "r²SCAN puts the filled 5f levels of plutonium too high and the empty ones too low, which can close a gap, and then makes its magnetic order unreliable.", "r²SCAN+rVV10 can give a metal moments that are too large, or that the real one lacks, and can choose the wrong order."], "caution": "The crystal's structure or ground state is in some doubt; see the notes after the results.", "values": {"plasma_frequency_eV": 0.58, "rms_fermi_velocity_1e5_m_per_s": 0.44, "resistivity_times_mean_free_path_1e-16_ohm_m2": 72.7, "spin_polarisation_of_current_percent": 100}, "structure": {"origin_choice": 2, "cell": {"a": 11.302}, "sites": [["Ag", "8a", 0.125, 0.125, 0.125], ["Pu", "16d", 0.5, 0.5, 0.5], ["S", "32e", 0.2584, 0.2584, 0.2584]], "relaxed_in": "r²SCAN+rVV10", "starting_structure": "a calculated one from the Alexandria database"}, "ground_state": {"method": "r²SCAN+rVV10", "program": "dft", "energy_above_hull_meV_per_atom": 71, "magnetic_order": "ferromagnetic"}, "notes_on_the_results": {"notes": ["The mean plasma frequency is 0.58 eV for the majority spin and 0.00 eV for the minority spin, which add in squares. In these sums the two spins have 1.68 and 0.00 states per eV and atom. With one relaxation time, the current's spin polarisation is 100%, in favour of the majority spin.", "The remaining notes are on the crystal's structure and ground state.", "The ground state's moments on plutonium are the spins alone, without the orbital moments that spin–orbit coupling brings. The real moments on plutonium, and their order, may be quite different, or they may vanish."]}, "run_times": {"this_property": ["r²SCAN+rVV10 single point with band energies, 5 runs (14 atoms, 7×7×7 k-mesh, spin-polarised): from 2.0 min (bands at 66 k-points) to 4.0 min (bands at 320 k-points) on 16 vCPUs (Intel Xeon), summing to 14 min.", "BoltzTraP2, band interpolation and Boltzmann transport, 3 runs (14 atoms, 11 bands): from 3 s (27 irreducible k-points) to 3 s (150 irreducible k-points) on 4 vCPUs (AMD EPYC), summing to 9 s.", "Together these used 3.9 vCPU-hours."]}}